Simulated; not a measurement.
{"material": "amorphous Nb₀.₇B₀.₃O₂.₂ on GaN", "family": "amorphous insulators on GaN and silicon carbide", "design": {"channel": "GaN", "host": "Nb", "guest": "B", "share": 0.3, "nitrogen": 0}, "what": "one cell of amorphous Nb₀.₇B₀.₃O₂.₂", "formula": "Nb24B10O75", "method": "Quenched from the melt with the learned potential PET-MAD, which also gave the vibrations, and relaxed with its cell in r²SCAN (our DFT code). The gap with vibrations is from one snapshot, so its difference from the gap at rest is noisy. A gap is at Γ. It passes over one filled level for every 20 anions, and up to as many empty ones that are spread over fewer than ten atoms. The number of empty levels that are passed over is 0 in r²SCAN, 0 in HSE06, and in dielectric-dependent PBE0 0 at rest and 1 in the snapshot. So those four gaps may not all end on the same level. With no empty level passed over in each, and the same filled ones, the gaps would be 3.55, 4.59, 5.74 and 5.36 eV. Our DFT code is version 0.2.0, and VASP is version 6.6.1, in our patched build r10. PET-MAD gives forces in two ways, as the gradient of its energy and by a quicker direct prediction, which needn't agree with it. This cell was quenched with the gradient, and the glasses in the method's own check against measurements with the direct forces. The optical permittivity is from r²SCAN in VASP.", "check_against_measurements": {"summary": "Barriers for holes were compared with 18 photoemission values from three groups, mostly of simple oxides on GaN. A change of insulator within one group's values was 0.63 eV off, against 1.03 eV for predicting no change, but among the metal oxides alone it was hardly better than predicting no change. Barriers for electrons failed the same check (1.6 eV off, no better than no change), and oxynitrides, the interface's own dipole and the other properties are unchecked.", "properties": {"barrier for holes": {"bar": "missed, with an error in a change of 0.63 eV, where 0.5 was allowed and predicting no change gives 1.03", "least_change_taken_as_resolved": "0.65 eV"}}, "failed": {"barrier for electrons": "an error in a change of 1.63 eV, against a bar of 0.50 and 1.60 for predicting no change"}}, "known_limit": "Against 12 measured cases on GaN and SiC, ten of this method's conduction edges were within about 0.8 eV, as often high as low. MgO's was about 3 eV too low, and that of an oxide of Al and Ti 1.5 eV too high. So a change in the barrier for electrons between insulators was no better than predicting none.", "caveats": ["By our own rule, a cell is partly crystallised if its cations' strongest Bragg peak is over half a perfect crystal's. Glassy ones have 0.15 to 0.4 of it, and some lie between.", "The hybrid's gaps of these glasses can miss those of real films by about 2 eV either way. Silica's is 9.9 eV against a measured 8.9 (Afanas'ev and Stesmans, 2000), and MgO's barriers on GaN are 2.3 eV for holes and 0.1 for electrons, against a measured 1.2 and 2.8 (Supardan and colleagues, 2019)."], "quench_ps": 13.8, "partly_crystallised": false, "density_g_cm3": 3.312, "optical_permittivity_zz": 3.421, "gap_ev": {"r2scan": 3.551, "hse06": 4.588, "dielectric_dependent_pbe0": 5.743, "dielectric_dependent_pbe0_with_vibrations": 5.511}, "cations": {"B": {"anions_around": 3.0, "median_bond_angstrom": 1.364}, "Nb": {"anions_around": 5.208, "median_bond_angstrom": 1.92}}, "largest_force_left_ev_angstrom": 0.052, "structure_from_learned_potential": {"lattice_angstrom": [[12.145, 0.0, 0.0], [0.0, 12.145, 0.0], [0.0, 0.0, 12.145]], "sites_fractional": [["Nb", 0.5129, 0.5716, 0.4032], ["O", 0.3703, 0.9513, 0.3761], ["O", 0.9628, 0.2361, 0.4452], ["Nb", 0.0923, 0.047, 0.135], ["Nb", 0.291, 0.0242, 0.5049], ["O", 0.1481, 0.6301, 0.966], ["O", 0.5445, 0.341, 0.8701], ["Nb", 0.4158, 0.3048, 0.5364], ["Nb", 0.4802, 0.0024, 0.8725], ["O", 0.864, 0.2871, 0.0779], ["B", 0.1662, 0.3713, 0.5979], ["O", 0.2247, 0.9592, 0.1657], ["O", 0.6258, 0.7003, 0.3655], ["Nb", 0.8798, 0.1434, 0.5422], ["Nb", 0.7167, 0.0372, 0.7994], ["B", 0.0461, 0.2905, 0.212], ["O", 0.772, 0.0379, 0.6212], ["O", 0.0308, 0.8307, 0.8569], ["Nb", 0.3983, 0.6161, 0.1207], ["O", 0.6134, 0.6743, 0.8551], ["O", 0.6472, 0.9935, 0.9226], ["O", 0.9745, 0.369, 0.784], ["O", 0.7589, 0.4111, 0.8162], ["Nb", 0.0136, 0.9814, 0.8388], ["O", 0.386, 0.3134, 0.103], ["O", 0.6207, 0.2784, 0.0728], ["B", 0.9992, 0.9362, 0.5687], ["O", 0.2764, 0.3503, 0.5911], ["O", 0.6832, 0.6489, 0.5869], ["O", 0.2172, 0.6819, 0.7104], ["O", 0.6953, 0.7344, 0.0771], ["O", 0.9844, 0.3508, 0.2873], ["O", 0.3344, 0.0399, 0.8313], ["O", 0.5254, 0.5654, 0.0469], ["Nb", 0.2919, 0.8697, 0.2733], ["O", 0.6989, 0.8764, 0.5298], ["O", 0.8443, 0.8365, 0.3625], ["O", 0.7097, 0.373, 0.5908], ["O", 0.464, 0.5563, 0.2641], ["Nb", 0.11, 0.5016, 0.0516], ["O", 0.1835, 0.4011, 0.9522], ["O", 0.2506, 0.0551, 0.6569], ["O", 0.1923, 0.1458, 0.0585], ["O", 0.8652, 0.5267, 0.6662], ["Nb", 0.0028, 0.8447, 0.357], ["O", 0.1185, 0.4577, 0.5437], ["O", 0.7313, 0.3212, 0.2833], ["O", 0.9505, 0.0115, 0.4959], ["O", 0.0036, 0.7011, 0.3051], ["B", 0.0555, 0.6022, 0.2896], ["O", 0.5494, 0.0321, 0.7438], ["O", 0.7523, 0.1898, 0.4697], ["B", 0.0015, 0.2993, 0.7044], ["O", 0.1722, 0.8185, 0.3437], ["O", 0.1164, 0.3456, 0.1413], ["Nb", 0.6769, 0.3217, 0.427], ["O", 0.296, 0.859, 0.5623], ["O", 0.6561, 0.4869, 0.426], ["O", 0.3658, 0.163, 0.49], ["O", 0.0145, 0.6119, 0.7944], ["O", 0.2528, 0.8119, 0.8821], ["O", 0.6968, 0.1941, 0.7741], ["Nb", 0.648, 0.3404, 0.7479], ["O", 0.4285, 0.68, 0.4732], ["O", 0.8071, 0.602, 0.9029], ["O", 0.029, 0.8413, 0.5169], ["O", 0.5374, 0.2768, 0.4187], ["O", 0.3656, 0.7102, 0.0012], ["Nb", 0.4872, 0.2643, 0.9899], ["Nb", 0.6742, 0.6186, 0.0011], ["Nb", 0.7399, 0.7517, 0.4444], ["Nb", 0.747, 0.3499, 0.1285], ["O", 0.0247, 0.0055, 0.0063], ["O", 0.4411, 0.7001, 0.6867], ["B", 0.9427, 0.3323, 0.3899], ["Nb", 0.25, 0.2853, 0.0282], ["O", 0.2794, 0.5279, 0.1129], ["B", 0.3521, 0.7933, 0.9281], ["O", 0.7171, 0.8908, 0.7247], ["B", 0.7306, 0.9316, 0.6213], ["O", 0.4441, 0.8557, 0.9044], ["O", 0.8703, 0.0383, 0.843], ["O", 0.2183, 0.6234, 0.5], ["B", 0.2438, 0.0548, 0.7671], ["O", 0.3403, 0.2532, 0.9111], ["O", 0.8455, 0.6366, 0.4558], ["Nb", 0.9049, 0.5076, 0.8349], ["O", 0.7409, 0.4982, 0.0884], ["O", 0.0949, 0.5414, 0.3743], ["O", 0.8731, 0.4082, 0.4419], ["O", 0.9274, 0.2173, 0.6687], ["O", 0.0414, 0.1772, 0.2096], ["O", 0.5659, 0.4945, 0.714], ["O", 0.4864, 0.112, 0.9877], ["Nb", 0.132, 0.7103, 0.8365], ["O", 0.5055, 0.2864, 0.6504], ["O", 0.1679, 0.0404, 0.4376], ["O", 0.0054, 0.9577, 0.6776], ["Nb", 0.5807, 0.6401, 0.7129], ["Nb", 0.7956, 0.5129, 0.5384], ["B", 0.1461, 0.5428, 0.4741], ["O", 0.0173, 0.9505, 0.2461], ["O", 0.9784, 0.4849, 0.9777], ["O", 0.0611, 0.5656, 0.1849], ["O", 0.368, 0.7507, 0.2144], ["O", 0.1027, 0.2987, 0.6546], ["O", 0.1416, 0.0659, 0.8184], ["O", 0.4399, 0.4551, 0.4762], ["Nb", 0.315, 0.7143, 0.5863]]}, "structure_after_r2scan": {"lattice_angstrom": [[12.161, -0.149, 0.137], [-0.149, 12.278, 0.112], [0.137, 0.112, 11.882]], "sites_fractional": [["Nb", 0.5201, 0.563, 0.4053], ["O", 0.3806, 0.9518, 0.3579], ["O", 0.9687, 0.2401, 0.4521], ["Nb", 0.0909, 0.0571, 0.1273], ["Nb", 0.3001, 0.0118, 0.4952], ["O", 0.1335, 0.6491, 0.9787], ["O", 0.5509, 0.3364, 0.8827], ["Nb", 0.4214, 0.2925, 0.5311], ["Nb", 0.4704, 0.0111, 0.8789], ["O", 0.8384, 0.278, 0.0426], ["B", 0.1767, 0.3653, 0.6061], ["O", 0.227, 0.9849, 0.1532], ["O", 0.6297, 0.7016, 0.3723], ["Nb", 0.8848, 0.1415, 0.5497], ["Nb", 0.7101, 0.0468, 0.8077], ["B", 0.049, 0.2939, 0.2112], ["O", 0.7743, 0.0326, 0.6263], ["O", 0.0219, 0.8361, 0.8512], ["Nb", 0.3959, 0.6233, 0.115], ["O", 0.6117, 0.6541, 0.8393], ["O", 0.6336, 0.0183, 0.937], ["O", 0.9733, 0.3644, 0.796], ["O", 0.7542, 0.4179, 0.8079], ["Nb", 0.0049, 0.9878, 0.8381], ["O", 0.3613, 0.3149, 0.1054], ["O", 0.5976, 0.2757, 0.0974], ["B", 0.9967, 0.944, 0.5634], ["O", 0.2833, 0.3344, 0.5914], ["O", 0.6895, 0.6285, 0.5894], ["O", 0.1998, 0.6983, 0.6988], ["O", 0.6818, 0.7232, 0.0683], ["O", 0.9888, 0.3532, 0.2876], ["O", 0.3289, 0.0456, 0.828], ["O", 0.5164, 0.554, 0.047], ["Nb", 0.2947, 0.8836, 0.2526], ["O", 0.7203, 0.8572, 0.5531], ["O", 0.8503, 0.8349, 0.3621], ["O", 0.7045, 0.3844, 0.5875], ["O", 0.4541, 0.5879, 0.2724], ["Nb", 0.1079, 0.5137, 0.058], ["O", 0.1855, 0.4274, 0.9445], ["O", 0.248, 0.0331, 0.6497], ["O", 0.1684, 0.1625, 0.0293], ["O", 0.887, 0.5227, 0.6628], ["Nb", 0.0079, 0.8493, 0.3558], ["O", 0.1377, 0.4568, 0.5558], ["O", 0.7524, 0.3061, 0.2794], ["O", 0.9523, 0.0155, 0.485], ["O", 0.0102, 0.7032, 0.3172], ["B", 0.0596, 0.6056, 0.3033], ["O", 0.5468, 0.0358, 0.7475], ["O", 0.759, 0.1971, 0.4881], ["B", 0.0041, 0.2965, 0.7155], ["O", 0.1777, 0.8238, 0.3276], ["O", 0.116, 0.3519, 0.1356], ["Nb", 0.6878, 0.3214, 0.4223], ["O", 0.3236, 0.85, 0.5493], ["O", 0.6563, 0.4804, 0.4035], ["O", 0.3731, 0.1518, 0.4857], ["O", 0.0179, 0.61, 0.802], ["O", 0.2523, 0.8116, 0.8767], ["O", 0.6966, 0.2, 0.767], ["Nb", 0.6411, 0.3415, 0.749], ["O", 0.4709, 0.6477, 0.5302], ["O", 0.8081, 0.5994, 0.9009], ["O", 0.0326, 0.8495, 0.5182], ["O", 0.5502, 0.2685, 0.4153], ["O", 0.3696, 0.6944, 0.9746], ["Nb", 0.4734, 0.2653, 0.0034], ["Nb", 0.6671, 0.6076, 0.993], ["Nb", 0.7478, 0.7449, 0.4483], ["Nb", 0.7383, 0.3399, 0.1218], ["O", 0.0189, 0.003, 0.0044], ["O", 0.4213, 0.6985, 0.7226], ["B", 0.9452, 0.3325, 0.3925], ["Nb", 0.2375, 0.2999, 0.0095], ["O", 0.273, 0.5388, 0.1208], ["B", 0.3521, 0.789, 0.9188], ["O", 0.7138, 0.897, 0.7486], ["B", 0.7376, 0.9252, 0.6395], ["O", 0.4382, 0.8651, 0.9122], ["O", 0.8643, 0.0455, 0.8487], ["O", 0.2524, 0.6111, 0.4967], ["B", 0.2395, 0.049, 0.761], ["O", 0.3412, 0.2703, 0.9005], ["O", 0.8482, 0.6306, 0.4469], ["Nb", 0.9065, 0.5034, 0.8405], ["O", 0.7288, 0.4873, 0.0834], ["O", 0.1023, 0.5483, 0.3895], ["O", 0.872, 0.4045, 0.4416], ["O", 0.9326, 0.2141, 0.678], ["O", 0.0415, 0.1821, 0.2092], ["O", 0.5426, 0.4831, 0.7089], ["O", 0.4596, 0.1159, 0.0001], ["Nb", 0.1224, 0.7214, 0.838], ["O", 0.5084, 0.2775, 0.6489], ["O", 0.1792, 0.0273, 0.4246], ["O", 0.994, 0.9702, 0.6733], ["Nb", 0.5608, 0.6267, 0.6994], ["Nb", 0.8031, 0.5114, 0.5447], ["B", 0.1666, 0.5402, 0.4813], ["O", 0.0206, 0.9536, 0.2402], ["O", 0.9748, 0.4863, 0.9876], ["O", 0.0584, 0.5658, 0.1978], ["O", 0.3667, 0.7712, 0.1817], ["O", 0.1083, 0.298, 0.6686], ["O", 0.1369, 0.0672, 0.8115], ["O", 0.4409, 0.4374, 0.4563], ["Nb", 0.3237, 0.7099, 0.5988]]}, "run_times": ["r²SCAN and HSE06 on the channel's crystal in our DFT code (4 atoms): 11 s on 16 vCPUs (Intel Xeon).", "melt and quench of the insulator on the channel with PET-MAD, 10 runs (286 atoms): 765 to 1,437 s each on 16 vCPUs (AMD EPYC, Intel Xeon).", "r²SCAN relaxation of the stack in our DFT code, 10 runs (376 atoms): 682 to 1,207 s each on 16 vCPUs (Intel Xeon).", "melt, quench and vibrations of the glass with PET-MAD, on its energy's gradient, 6 runs (109 atoms): 3,939 to 4,280 s each on 4 vCPUs (AMD EPYC).", "r²SCAN relaxation of the glass in our DFT code, 6 runs (109 atoms): 266 to 887 s each on 16 vCPUs (AMD EPYC, Intel Xeon).", "levels of the glass in our DFT code, once with HSE06 and twice with dielectric-dependent PBE0, 6 runs (109 atoms): 284 to 439 s each on 16 vCPUs (AMD EPYC)."]}